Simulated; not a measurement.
{"formula": "Sc(NO3)3·5H2O", "space_group": "P-1", "property": "Bader charges", "method": {"name": "r²SCAN+rVV10, with Bader's analysis of the density", "program": "our DFT code", "known_error": "In our tests on over 100 crystals, our DFT code's and VASP's mean charges of an element differed by 0.01 e in the median, and by about 0.3 e at most, in perchlorates, where our DFT code's match a calculation with all the electrons."}, "notes": ["Sites are numbered by element in the order of the structure's list, and are given only where an element's atoms differ by 0.05 e or more.", "A Bader charge is not an oxidation state: in a salt it's usually smaller, and in an alloy it also counts how the atoms share the space.", "Our own script averages the atoms' charges, and gives any maximum of the density on a bond between two like atoms of a non-metal or metalloid to those atoms.", "The remaining notes are on the crystal's structure and ground state.", "In a crystal of molecules, the gap in r²SCAN+rVV10 was typically 35 to 45% narrower than by G₀W₀ in our tests."], "values": {"mean_charges_e": {"Sc": 2.19, "N": 0.9, "H": 0.65, "O": -0.81}, "charges_of_unlike_sites_e": {"O1": -1.27, "O2": -1.24, "O3": -0.56, "O4": -1.27, "O5": -0.48, "O6": -0.64, "O7": -1.28, "O8": -0.63, "O9": -0.59, "O10": -0.56, "O11": -1.27, "O12": -0.58, "O13": -0.56, "O14": -0.46}, "mean_basin_volumes_Å3": {"Sc": 8.2, "N": 5.5, "H": 1.7, "O": 15.8}}, "structure": {"cell": {"a": 7.963, "b": 8.459, "c": 9.187, "alpha": 85.54, "beta": 70.12, "gamma": 66.71}, "sites": [["Sc", "2i", 0.1735, 0.1996, 0.2237], ["N", "2i", 0.1671, 0.0539, 0.9747], ["N", "2i", 0.3965, 0.9241, 0.3414], ["N", "2i", 0.4716, 0.4966, 0.7743], ["H", "2i", -0.0091, 0.5706, 0.2393], ["H", "2i", 0.06, 0.157, 0.7434], ["H", "2i", 0.1111, 0.5157, 0.8342], ["H", "2i", 0.1213, 0.7119, 0.2973], ["H", "2i", 0.1388, 0.8657, 0.5616], ["H", "2i", 0.149, 0.2947, 0.5116], ["H", "2i", 0.2366, 0.7191, 0.6587], ["H", "2i", 0.3148, 0.3514, 0.3915], ["H", "2i", 0.3564, 0.3715, 0.0033], ["H", "2i", 0.5276, 0.2033, 0.0228], ["O", "2i", 0.0015, 0.4618, 0.1969], ["O", "2i", 0.0169, 0.2555, 0.683], ["O", "2i", 0.093, 0.2141, 0.0035], ["O", "2i", 0.1115, 0.791, 0.6452], ["O", "2i", 0.1692, 0.9846, 0.8625], ["O", "2i", 0.2097, 0.9832, 0.3946], ["O", "2i", 0.2048, 0.3204, 0.4034], ["O", "2i", 0.2421, 0.9657, 0.0734], ["O", "2i", 0.3096, 0.5157, 0.8757], ["O", "2i", 0.3784, 0.6166, 0.2126], ["O", "2i", 0.3913, 0.2782, 0.0735], ["O", "2i", 0.4647, -0.0017, 0.2258], ["O", "2i", 0.4758, 0.5937, 0.6642], ["O", "2i", 0.496, 0.8082, 0.3996]], "relaxed_in": "r²SCAN+rVV10", "starting_structure": "a measured one from the Crystallography Open Database"}, "ground_state": {"method": "r²SCAN+rVV10", "program": "our DFT code", "energy_above_hull_meV_per_atom": 0, "magnetic_order": "none"}, "notes_on_the_results": {"notes": ["The remaining notes are on the crystal's structure and ground state.", "Its volume ends 6% smaller than in the measured structure from which it began. The calculation leaves out thermal and zero-point expansion."]}, "run_times": {"this_property": ["Our DFT code, r²SCAN+rVV10 single point with Bader charges (56 atoms, 80 k-points): 35 s on 16 vCPUs (AMD EPYC)."]}}